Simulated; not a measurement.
{"formula": "Hg3CdS4", "space_group": "I-42m", "property": "surface energy and band edges", "of": {"face": "(1 0 1)", "termination": "half a plane of Hg, with S at 0.67 Å, Hg at 1.32 Å, S at 1.98 Å and Cd at 2.63 Å beneath it as cut"}, "method": {"name": "r²SCAN+rVV10 on a slab, with HSE06 for the band edges that are marked so", "program": "dft", "known_error": "In our tests on ten faces, ionisation energies were on average 0.4 eV off in HSE06 and 0.8 in r²SCAN, and up to 1.1 and 1.7 too low (MgO), and seven faces' affinities 0.3 and 0.4 eV off on average, and up to 0.9 and 1.2; the surface energy is untested."}, "notes": ["The band edges are the crystal's own, and leave out the face's states in the gap.", "The cut leaves half of one plane on each side, and a face that ends in a whole plane can have very different values.", "The cut breaks 10.3 Hg–S (2.55 Å) bonds per nm², for the two new faces together.", "The slab is bare and stoichiometric. A learned potential (PET-OMat) chose its cut and starting positions, from which r²SCAN+rVV10 relaxed it, with its middle held. A reconstruction may have been missed.", "The remaining notes are on the crystal's structure and ground state.", "The ground state's two gaps alone don't show whether spin–orbit coupling has inverted the bands."], "caution": "Some of these results are doubtful; see the notes after them.", "structure": {"cell": {"a": 5.883, "c": 11.767}, "sites": [["Hg", "2a", 0, 0, 0], ["Hg", "4d", 0, 0.5, 0.25], ["Cd", "2b", 0, 0, 0.5], ["S", "8i", 0.2484, 0.2484, 0.3758]], "relaxed_in": "r²SCAN+rVV10", "starting_structure": "a calculated one from the Alexandria database", "slab": {"atoms": 64, "thickness_A": 21.0, "surface_cell": {"a": 5.88, "b": 13.16, "gamma": 90.0}}}, "values": {"surface_energy_J_per_m2": 0.45, "ionisation_energy_eV": 6.24, "electron_affinity_eV": 6.05, "ionisation_energy_hse06_eV": 6.61, "electron_affinity_hse06_eV": 5.79, "filled_surface_states_above_valence_top_eV": 0.23, "tensile_surface_stress_averaged_over_directions_N_per_m": 0.1, "outer_atoms_move_out_from_slab_middle_A": {"Hg": -1.06}}, "ground_state": {"method": "r²SCAN+rVV10", "program": "dft", "energy_above_hull_meV_per_atom": 35, "magnetic_order": "none"}, "notes_on_the_results": {"notes": ["Relaxing moves Hg atoms by up to 1.2 Å, so the values are of a face that has rearranged, and may no longer end as it was cut.", "The values leave out spin–orbit coupling, which takes the crystal's gap from 0.19 to 0.14 eV, and can move both band edges. If it inverts the bands, the real face may have states that cross the gap.", "The remaining notes are on the crystal's structure and ground state.", "In r²SCAN+rVV10, a gap as narrow as this crystal's is often half the real one, or less."]}, "run_times": {"this_property": ["The learned potential PET-OMat, first guess at the structure, which DFT may not use (8 atoms): 15 s on 4 vCPUs (Intel Xeon).", "The learned potential PET-OMat, screening and relaxations of candidate slabs, 3 runs (at most 128 atoms): from 39 s (1 face) to 3.3 min (13 faces) on 16 vCPUs (Intel Xeon), summing to 5.4 min.", "r²SCAN+rVV10 relaxation in a fixed cell (24 atoms, 16 k-points, cell with vacuum, 4 steps): 4 s on one H100 GPU.", "r²SCAN+rVV10 relaxation in a fixed cell, 5 runs (cell with vacuum): from 16 s (32 atoms, 16 k-points, 2 steps) to 2.3 min (64 atoms, 8 k-points, 7 steps) on 16 vCPUs (AMD EPYC), summing to 5.4 min.", "r²SCAN+rVV10 relaxation in a fixed cell (24 atoms, 16 k-points, cell with vacuum, 7 steps): 3.6 min on 4 vCPUs (Intel Xeon Platinum 8488C).", "r²SCAN+rVV10 single point, 9 runs: from 15 s (8 atoms, 144 k-points) to 2.7 min (40 atoms, 16 k-points, cell with vacuum) on 4 vCPUs, summing to 9.2 min.", "r²SCAN+rVV10 single point (24 atoms, 9 k-points, cell with vacuum): 3 s on one H100 GPU.", "r²SCAN+rVV10 single point, 4 runs (cell with vacuum): from 30 s (40 atoms, 16 k-points) to 75 s (64 atoms, 15 k-points) on 16 vCPUs (AMD EPYC), summing to 3.4 min.", "r²SCAN+rVV10 single point with band energies, 3 runs (cell with vacuum): from 50 s (32 atoms, 25 k-points, bands at 28 k-points) to 3.5 min (64 atoms, 15 k-points, bands at 18 k-points) on 16 vCPUs (AMD EPYC), summing to 5.2 min.", "r²SCAN+rVV10 single point with band energies, 2 runs (8 atoms, bands at 1 k-point): 7 s (75 k-points) and 23 s (5×5×5 k-mesh) on 4 vCPUs.", "HSE06 single point (8 atoms, 75 k-points): 13 s on 16 vCPUs (Intel Xeon 6975P-C).", "HSE06 single point with band energies (8 atoms, 75 k-points, bands at 3 k-points): 22 s on 16 vCPUs (AMD EPYC).", "HSE06 single point, 2 runs (24 atoms, 9 k-points, cell with vacuum): 4.4 to 9.6 min each on 16 vCPUs.", "HSE06 single point (48 atoms, 6 k-points, cell with vacuum): 44 min on 32 vCPUs (AMD EPYC).", "Together these used 33 vCPU-hours and 7 s of an H100.", "These runs were for 4 cuts of its faces together."]}}